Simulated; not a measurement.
{"material": "amorphous Ta₄₃Al₂₃Zr₁₈Hf₁₆ oxide", "nominal_atomic_percent": {"Al": 7.42, "Hf": 5.16, "O": 67.74, "Ta": 13.87, "Zr": 5.81}, "how_its_cells_were_made": "The learned potential PET-MAD-S 1.6 cooled 6 melts of about 100 atoms (starting temperature 4000 to 4400 K) at 87 to 98 K/ps, with its pressure corrected to DFT's, to 45% of their starting temperature, and then to 300 K in a few ps. VASP, in r²SCAN+rVV10 without spin, then relaxed each glass's atoms and volume at 0 K. Springs kept the hot anions from pairing. So fast a quench leaves more disorder than a real glass has, and the composition may really crystallise or unmix.", "cell": "Number 1 of 6. One cell's values scatter about the glass's.", "atoms_in_the_cell": {"Al": 8, "Hf": 5, "O": 69, "Ta": 14, "Zr": 6}, "structure": {"method": "A learned potential's quench, last relaxed in r²SCAN+rVV10 by our DFT code.", "cubic_cell_side_angstrom": 11.049, "positions_angstrom": {"Al": [[1.71, 2.86, 3.32], [7.22, 4.46, 8.0], [4.67, 7.99, 6.38], [4.28, 7.56, 3.2], [9.47, 5.3, 5.97], [2.31, 9.09, 5.33], [0.96, 0.38, 4.52], [4.77, 5.07, 6.04]], "Hf": [[10.56, 6.51, 0.08], [7.38, 7.44, 1.43], [7.57, 2.86, 5.61], [2.99, 11.01, 7.55], [8.69, 9.82, 10.13]], "O": [[2.02, 5.29, 6.67], [2.59, 1.97, 7.46], [6.28, 10.79, 10.0], [9.22, 8.99, 6.12], [6.27, 6.63, 10.84], [8.71, 3.85, 1.69], [6.02, 7.59, 2.92], [8.62, 6.12, 0.37], [7.32, 10.45, 4.07], [5.33, 2.56, 3.08], [1.35, 7.75, 0.48], [6.98, 2.51, 0.36], [10.94, 5.07, 9.84], [10.28, 0.02, 4.46], [8.81, 3.96, 7.04], [8.42, 0.47, 9.1], [4.21, 0.07, 0.98], [10.77, 5.34, 4.76], [1.25, 10.58, 0.72], [4.82, 0.75, 7.98], [8.28, 4.2, 9.49], [4.77, 4.31, 0.65], [3.51, 8.49, 1.85], [1.06, 7.97, 5.91], [2.15, 5.25, 0.3], [0.35, 3.45, 7.4], [1.7, 2.17, 0.02], [1.7, 9.73, 3.78], [7.08, 10.02, 6.68], [7.87, 9.18, 0.79], [6.74, 0.64, 1.84], [10.42, 2.34, 9.82], [4.02, 3.63, 6.54], [0.11, 3.47, 2.78], [2.74, 3.83, 4.41], [5.68, 4.66, 9.06], [8.5, 6.62, 2.96], [3.68, 7.94, 4.77], [8.45, 4.44, 4.48], [5.71, 8.3, 8.06], [3.07, 3.95, 9.21], [1.3, 7.64, 8.79], [6.64, 2.65, 7.78], [6.23, 7.69, 5.61], [10.31, 5.96, 7.43], [8.49, 1.17, 6.37], [9.78, 1.12, 1.25], [3.67, 6.09, 2.33], [4.35, 10.84, 3.67], [6.49, 4.61, 6.19], [2.23, 10.49, 9.21], [4.48, 2.15, 10.35], [10.18, 8.37, 10.49], [8.28, 8.62, 8.7], [3.52, 9.23, 6.79], [8.4, 6.66, 5.79], [10.92, 6.08, 1.96], [7.23, 6.33, 8.09], [1.74, 1.1, 2.99], [1.74, 10.77, 5.98], [6.01, 1.53, 5.42], [1.01, 2.18, 5.07], [4.45, 6.37, 7.19], [6.42, 5.02, 2.24], [7.98, 2.0, 3.7], [10.65, 10.74, 9.88], [4.99, 5.4, 4.33], [3.87, 7.17, 10.09], [2.95, 3.35, 2.01]], "Ta": [[0.18, 1.08, 11.05], [0.96, 6.72, 7.21], [5.91, 0.73, 3.73], [8.71, 10.6, 5.33], [2.99, 6.9, 0.67], [1.99, 3.35, 6.24], [5.47, 6.68, 9.0], [4.59, 4.26, 2.7], [7.66, 8.07, 7.0], [5.62, 0.88, 0.19], [10.13, 3.84, 8.73], [3.05, 3.56, 11.02], [10.03, 4.91, 3.09], [8.24, 2.05, 1.85]], "Zr": [[1.01, 9.22, 10.09], [4.51, 2.78, 8.29], [6.92, 0.55, 7.91], [7.04, 4.62, 0.17], [2.7, 10.49, 2.24], [7.03, 6.17, 4.29]]}}, "density": {"method": "The volume that VASP's r²SCAN+rVV10 gave after the learned potential's quench.", "known_error": "It was 4% from the measured density (root mean square) in 45 oxide glasses and dense films.", "g_per_cm3": 6.52}, "thermal_conductivity": {"method": "Calculated by the harmonic theory of Allen and Feldman, in r²SCAN+rVV10 without spin, by our plane-wave PAW DFT code. That relaxed the cell's atoms again at its volume, to 0.003 eV/Å, and found its force constants by perturbation theory, at 500 eV and Γ. They were interpolated to 4×4×4 wavevectors, with the long-ranged forces of the Born charges. A mode's diffusivity sums its couplings to the others by the heat flux, and we gave that sum's delta function a Gaussian's standard deviation of 1.2 meV, which is four spacings of the lower half of the modes. The modes have Bose–Einstein statistics, and the structure is frozen at every temperature. Anharmonicity, the long free paths of sound waves, any electrons' heat and a film's interfaces are left out.", "known_error": "It usually reads low, and it failed its check on films. For about 55 bulk oxide glasses at room temperature, it gave a median 0.8 of the measured value, and 0.65 to 1.1 for eight in ten. About a quarter of those were measured as diffusivities, which we multiplied by our own heat capacities. For 19 oxide and nitride films the median was 0.8 too, but that range was 0.5 to 1.6, and it predicted the changes between one laboratory's films no better than assuming none. In–Zn and In–Ga–Zn oxides read 0.45 to 0.75, and no oxide of Hf or Zr could be checked. Other temperatures are nearly unchecked, and the cold values can be much lower still, as Si₃N₄'s was at 100 K.", "at_300_k_w_per_m_k": 0.695, "along_x_y_and_z_at_300_k_w_per_m_k": [0.672, 0.724, 0.689], "by_temperature_w_per_m_k": {"100 K": 0.339, "150 K": 0.469, "200 K": 0.567, "250 K": 0.64, "300 K": 0.695, "400 K": 0.767, "500 K": 0.81, "600 K": 0.836}}, "dielectric_response": {"method": "Perturbation theory in r²SCAN+rVV10 by our DFT code, on a shifted 2×2×2 mesh, with the ions' part from the harmonic modes at Γ. One soft mode can dominate that part in a cell.", "known_error": "These weren't themselves checked against measurements. In 356 oxide cells both constants were a median 2% above those of a method in VASP, whose static constant erred by about 25% against measured oxides. That one was 1.6 to 1.8 times too high for five of nine films with much La or Zr, and only 0.4 to 0.6 of the four highest measured constants, those of Nb₂O₅, SrTa₂O₆, LaLuO₃ and a bismuth borate.", "electronic_dielectric_constant": 3.91, "static_dielectric_constant": 17.2, "mean_born_charges_e": {"Al": 3.09, "Hf": 4.88, "O": -2.3, "Ta": 5.63, "Zr": 5.14}}, "run_times": ["r²SCAN+rVV10 relaxation, perturbation theory with a field and Allen–Feldman sums in our DFT code (102 atoms): 645 s on 16 vCPUs (AMD EPYC)."]}